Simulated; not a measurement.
{"formula": "Sr2BiO4", "space_group": "Pbam", "property": "Bader charges", "method": {"name": "r²SCAN, with Bader's analysis of the density", "program": "our DFT code", "known_error": "In our tests on over 100 crystals, our DFT code's and VASP's mean charges of an element differed by 0.01 e in the median, and by about 0.3 e at most, in perchlorates, where our DFT code's match a calculation with all the electrons."}, "notes": ["Sites are numbered by element in the order of the structure's list, and are given only where an element's atoms differ by 0.05 e or more.", "A Bader charge is not an oxidation state: in a salt it's usually smaller, and in an alloy it also counts how the atoms share the space.", "Our own script averages the atoms' charges, and gives any maximum of the density on a bond between two like atoms of a non-metal or metalloid to those atoms.", "Electrons between the atoms, as in an electride, count as an atom's unless the density has a maximum there.", "The values leave out spin–orbit coupling."], "caution": "The crystal's structure or ground state is in some doubt; see the notes after the results.", "structure": {"cell": {"a": 6.163, "b": 10.285, "c": 3.577}, "sites": [["Sr", "4g", 0.0716, 0.3183, 0], ["Bi", "2b", 0, 0, 0.5], ["O", "4g", 0.2233, 0.0477, 0], ["O", "4h", 0.1393, 0.8024, 0.5]], "relaxed_in": "r²SCAN", "starting_structure": "a calculated one from the Alexandria database"}, "values": {"mean_charges_e": {"Sr": 1.58, "Bi": 2.11, "O": -1.32}, "charges_of_unlike_sites_e": {"O1": -1.29, "O2": -1.35}, "mean_basin_volumes_Å3": {"Sr": 17.0, "Bi": 16.2, "O": 15.8}}, "ground_state": {"method": "r²SCAN", "program": "our DFT code", "energy_above_hull_meV_per_atom": 41, "magnetic_order": "none"}, "notes_on_the_results": {"notes": ["The remaining notes are on the crystal's structure and ground state.", "By the formula's charges, its Bi has a partly filled s shell, so in the real crystal those ions may split into two valences and open a gap. In our tests BaBiO₃, SrBiO₃ and BiO₂ were metals with one Bi site, but had gaps in lower forms with two."]}, "run_times": {"this_property": ["Our DFT code, r²SCAN single point with Bader charges (14 atoms, 392 k-points): 8 s on 16 vCPUs (AMD EPYC)."]}}